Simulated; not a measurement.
{"formula": "KBiS2", "space_group": "R-3m", "property": "large polarons", "method": {"name": "r²SCAN+rVV10, by Fröhlich's model and Feynman's solution of it, from the band masses, the Born charges and the vibrations at Γ, with the response to a field in r²SCAN", "program": "dft", "known_error": "In our tests on six simple semiconductors and halides, the electrons' coupling lay within 20% of the value that follows from measurements in five (listed by Devreese, arXiv:cond-mat/0004497) and was half of it in CuCl (whose measured phonon we took from memory), and holes, edges of d or f bands and compounds of Pb, Bi or Po weren't tested."}, "notes": ["Spin–orbit coupling is left out. Where an edge is made of the levels of Bi, other than s levels, it can change that carrier's mass severalfold, and the other values change with the mass.", "Masses are in electron masses, at the polar phonons' energy from each band edge, and α is the Fröhlich coupling. The model leaves out short-range forces, which can trap a carrier whatever its α.", "Here k is in the reciprocal vectors of the cell that is given.", "The remaining notes are on the crystal's structure and ground state.", "Without spin–orbit coupling, the gap in r²SCAN+rVV10 of a compound of Pb, Bi or Po can be far wider than the real one, as it is in PbTe and Bi₂Te₃.", "With spin–orbit coupling a gap in r²SCAN+rVV10 is usually too narrow, so it needn't be nearer the real one than the gap without."], "caution": "The crystal's structure or ground state is in some doubt; see the notes after the results.", "structure": {"cell": {"a": 4.105, "c": 22.032}, "sites": [["K", "3a", 0, 0, 0], ["Bi", "3b", 0, 0, 0.5], ["S", "6c", 0, 0, 0.2382]], "relaxed_in": "r²SCAN+rVV10", "starting_structure": "a measured one from the Crystallography Open Database"}, "values": {"electron_frohlich_coupling": 1.57, "electron_polaron_binding_meV": 43, "electron_polaron_mass_m_e": 0.39, "hole_frohlich_coupling": 4.07, "hole_polaron_binding_meV": 116, "hole_polaron_mass_m_e": null, "mean_longitudinal_polar_phonon_meV": 27}, "ground_state": {"method": "r²SCAN+rVV10", "program": "dft", "energy_above_hull_meV_per_atom": 0, "magnetic_order": "none"}, "notes_on_the_results": {"notes": ["ε∞ is 6.95 and ε₀ is 41.0, and 1/ε∞ − 1/ε₀, as a mean over directions, is 0.117. The longitudinal polar modes that screen most lie between 12 and 34 meV.", "Electrons, at the zone-boundary point k = (0, 0, 1.5): the conductivity mass is 0.27, and α uses ⟨√m⟩² = 0.33. Summed over the polar modes, α is 1.57, and with a mean phonon of 27 meV the length √(ħ/2mω) is 20.8 Å. The polaron is bound by 43.1 meV, and its mass is 0.39. With the band's anisotropy, the coupling adds to the polaron's mass, to first order, as α = 1.93 would in a round band. By direction and band, the masses run from about 0.18 to 2.1 or more, so one mass stands for them only roughly.", "Holes, at a point near k = (0.11, 0.15, 0.31): the conductivity mass is 1.5, and α uses ⟨√m⟩² = 2.2. Summed over the polar modes, α is 4.07, and with a mean phonon of 27 meV the length √(ħ/2mω) is 8.0 Å. The polaron is bound by 116 meV, and its mass is 6.0. With the band's anisotropy, the coupling adds to the polaron's mass, to first order, as α = 5.52 would in a round band. By direction and band, the masses run from about 0.79 to 17 or more, so one mass stands for them only roughly. The polaron's mass counts as no value, since at so strong a coupling it rises steeply with any error in α, and the carrier may trap itself. Another valley at a point near k = (0.33, 0.33, 0.05), 0.07 eV further from the gap, is left out.", "Each band within 0.12 eV of an edge is calculated out to 0.4 Å⁻¹ from it, and interpolated smoothly between the calculated directions. The conductivity mass is from the carriers' mean squared speed in those bands, by Boltzmann's weights. Their kT is set to two fifths of the phonons' energy, so that a parabolic band's current would be carried at that energy.", "For the coupling and the range of masses, a band is taken as a parabola in each direction, which understates α and the polaron's mass where it flattens further out. Where it doesn't reach the phonons' energy, the parabola is fitted where it comes nearest to that, and is rough. In the coupling, a split-off band counts by its Boltzmann factor at 300 K, or is left out if it's over 0.04 eV away and flat in some direction. A polaron's mass is the conductivity mass times the factor that Feynman's whole solution gives for the ellipsoid that best fits its band.", "The remaining notes are on the crystal's structure and ground state.", "Learned potentials relaxed some other structures of this formula and put them higher, and DFT didn't calculate them, so one may still be lower."]}, "run_times": {"this_property": ["r²SCAN+rVV10 finite-difference Γ-point phonons with their ground state (4 atoms, 196 k-points): 11 s on 16 vCPUs (AMD EPYC).", "r²SCAN DFPT permittivity and Born charges with their ground state (4 atoms, 196 k-points, further k-points of its own for the field's response): 22 s on 4 vCPUs (AMD EPYC).", "r²SCAN+rVV10 single point with band energies, 9 runs (4 atoms, 100 k-points): from 4 s (bands at 15 k-points) to 30 s (bands at 393 k-points) on 4 vCPUs, summing to 92 s.", "r²SCAN+rVV10 single point with band energies (4 atoms, 100 k-points, bands at 393 k-points): 10 s on 16 vCPUs (AMD EPYC).", "Together these used 13 vCPU-minutes."]}}